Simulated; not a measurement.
{"formula": "CuAl", "space_group": "C2/m", "property": "dilute substitutional solute", "of": {"solute": "Au"}, "method": {"name": "r²SCAN supercell, relaxed in a fixed cell and corrected for its strain", "program": "dft", "known_error": "In pure non-magnetic metals, plain r²SCAN missed 22 measured heats of solution by 0.13 eV on average and up to 0.5, 32 changes of volume by 0.6 Å³ and up to 3.8, with transition metals' the worst, and 18 bindings with a vacancy by 0.07 eV and up to 0.2, and all three heats at saturation were 0.3 to 0.7 eV too high; no compound was checked."}, "notes": ["One atom of Au took the place of one of Cu or Al in a supercell of 80 atoms that repeats every 10.6 Å, and the atoms were relaxed in the fixed cell. Each of six unlike sites was calculated.", "An element's sites are numbered in the order in which the structure lists them."], "values": {"replaces": "Cu", "site": ["Cu", "2a", 0, 0, 0], "heat_of_solution_from_its_element_eV": -0.54, "chemical_potential_of_the_replaced_atom_for_that_heat_from_its_element_eV": -0.32, "heat_of_solution_at_saturation_eV": 0.49, "change_of_volume_Å3_per_solute_atom": 7.8}, "structure": {"cell": {"a": 11.989, "b": 4.064, "c": 6.859, "beta": 124.98}, "sites": [["Cu", "2a", 0, 0, 0], ["Cu", "4i", 0.1088, 0, 0.4455], ["Cu", "4i", 0.2579, 0, 0.2753], ["Al", "2d", 0, 0.5, 0.5], ["Al", "4i", 0.1557, 0, 0.8499], ["Al", "4i", 0.3773, 0, 0.7591]], "relaxed_in": "r²SCAN", "starting_structure": "a measured one from the Crystallography Open Database"}, "ground_state": {"method": "r²SCAN", "program": "dft", "energy_above_hull_meV_per_atom": 0, "magnetic_order": "none"}, "notes_on_the_results": {"notes": ["Its heat of solution on Cu1 is −0.54 eV, counted from fcc Au (space group Fm-3m), so dissolving it gives off heat. That is for the growth of the host that favours the solute most, with a chemical potential, counted from the element at 0 K, of −0.32 eV for Cu, in equilibrium with solid CuAl₂ from the Materials Project. The heat would be −0.45 eV on Cu3, −0.30 eV on Cu2, −0.25 eV on Al1, −0.21 eV on Al2 and 0.18 eV on Al3, in the growth that favours each. So those differences needn't be site preferences. The Au prefers the site of Cu1 to that of Al1 by 0.39 eV where the host is grown poorest in Cu, and the site of Cu1 to that of Al1 by 0.19 eV where it is poorest in Al. At saturation the heat on Cu1 is 0.49 eV, with chemical potentials, counted from the elements at 0 K, of −0.93 eV for Au and −0.22 eV for Cu, in equilibrium with solid AuAl₂ from the Materials Project and solid Cu₉Al₄ from the Materials Project. The higher the heat at saturation, the less dissolves.", "With the Au on Cu1, relaxing moves the nearest atoms: 6 Al by 0.07 Å outwards; 4 Cu by 0.08 Å outwards. The Au stays on the site, and as nearest neighbours has 6 Al at 2.57 to 2.67 Å and 4 Cu at 2.62 Å. By the cell's stress and the host's bulk modulus, each atom of Au would swell the crystal by 7.8 Å³, or 57% of a mean atom's volume. For the fixed cell's strain, 0.01 eV has been taken off its energy there. This state has no moments, and no run started with one on the solute.", "On Cu3 the Au would change the volume by +7.8 Å³, and has 7 Al at 2.45 to 2.86 Å and 4 Cu at 2.63 to 2.76 Å. On Cu2 it would change the volume by +7.7 Å³, and has 7 Al at 2.57 to 2.74 Å and 5 Cu at 2.63 to 3.08 Å. On Al1 it would change the volume by +3.7 Å³, and has 6 Cu at 2.50 to 2.65 Å and 6 Al at 2.81 Å. On Al2 it would change the volume by +2.3 Å³, and has 6 Cu at 2.58 to 2.78 Å and 5 Al at 2.72 to 2.90 Å.", "No site between the atoms was calculated. Each cell was relaxed again after the Au had been pushed 0.3 Å off its place, so that no symmetry could hold it. That gained no more than 0.02 eV. A lower form may still have been missed. Zero-point motion and the entropy of vibrations are left out."]}, "run_times": {"this_property": ["Choice of a supercell: 3 s on 16 vCPUs (AMD EPYC).", "r²SCAN single point (10 atoms, 1,176 k-points): 2.4 min on 4 vCPUs (Intel Xeon 6975P-C).", "r²SCAN single point, 14 runs: from 34 s (10 atoms, 1,176 k-points) to 4.8 min (80 atoms, 147 k-points) on 16 vCPUs (AMD EPYC), summing to 34 min.", "r²SCAN relaxation in a fixed cell, 18 runs (80 atoms, 16 k-points): from 50 s (4 steps) to 2.0 min (5 steps) on 16 vCPUs (AMD EPYC), summing to 24 min.", "Together these used 15 vCPU-hours.", "Its runs, timed or not, include those on the perfect crystal, but not any shared ones behind its elements' energies and its competing phases."]}}